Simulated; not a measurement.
{"formula": "BaHTe", "space_group": "R3m", "property": "spin–orbit splittings at the band edges", "method": {"name": "r²SCAN with spin–orbit coupling", "program": "dft", "known_error": "In our tests on 11 semiconductors with no atom heavier than tellurium, r²SCAN's split-off energies were typically 5% under the measured ones (in Carrier and Wei, arXiv:cond-mat/0403409), while its gaps are usually too narrow, and its spin splittings have had only one test against measurement (Sakano et al., arXiv:1205.3005)."}, "notes": ["The bands, and so the gap, were made self-consistent with spin–orbit coupling, with no atom moved.", "Coordinates of k are in the reciprocal axes of the conventional cell.", "The remaining notes are on the crystal's structure and ground state.", "The gap in r²SCAN+rVV10 is typically 20 to 30% too narrow, by our tests.", "With spin–orbit coupling a gap in r²SCAN+rVV10 is usually too narrow, so it needn't be nearer the real one than the gap without."], "caution": "Some of these results are doubtful; see the notes after them.", "values": {"r²SCAN_gap_without_the_coupling_eV": 2.45, "r²SCAN_gap_with_the_coupling_eV": 2.29, "valence_top_at": "Γ", "conduction_bottom_at": "zone-boundary point k = (0, 0.5, 1)", "valence_spin_splitting_meV": 0, "valence_spin_splitting_coefficient_α_eV_Å": "under 0.05", "conduction_spin_splitting_meV": 0, "conduction_spin_splitting_coefficient_α_eV_Å": 0.13}, "structure": {"cell": {"a": 4.874, "c": 25.603}, "sites": [["Ba", "3a", 0, 0, 0], ["Ba", "3a", 0, 0, 0.1693], ["H", "3a", 0, 0, 0.3233], ["H", "3a", 0, 0, 0.3531], ["Te", "3a", 0, 0, 0.5832], ["Te", "3a", 0, 0, 0.7533]], "relaxed_in": "r²SCAN+rVV10", "starting_structure": "a calculated one from the Alexandria database"}, "ground_state": {"method": "r²SCAN+rVV10", "program": "dft", "energy_above_hull_meV_per_atom": 29, "magnetic_order": "none"}, "notes_on_the_results": {"notes": ["Without the coupling, the valence edge at Γ has three levels within 328 meV. With it, the second pair of levels there lies 267 meV lower than the first, and the third 654 meV lower. The closest fit to one threefold level has a split-off energy of 461 meV. That doesn't count as a value, since levels so far apart may be unrelated, and fit by chance.", "Without the coupling, the conduction edge isn't a threefold level that lies clear of the other bands, so it gets no split-off energy.", "Spins at the valence edge: the band's two branches lie within 1 meV of each other. Near Γ they have no splitting that is linear in k, or one with a coefficient under 0.05 eV Å.", "Spins at the conduction edge: the band's two branches lie within 1 meV of each other. Near the zone-boundary point k = (0, 0.5, 1) they part by 2αk, with a linear coefficient α of 0.13 eV Å along [1 0 0] and next to nothing across it. The spins keep mostly to one axis, roughly along [1 3 1]. Their component along it makes up 95% of their squared length, with each direction of k weighted by its splitting squared. The points that are equivalent to it, or nearly, have other axes, and over them all the share is 41%. Rashba's pattern makes up 54% of the spins' squared length, with the same weights."]}, "run_times": {"this_property": ["r²SCAN single point, 2 runs (6 atoms): 6 s (50 k-points) and 9 s (256 k-points) on 4 vCPUs (Intel Xeon).", "r²SCAN single point with band energies, 3 runs (6 atoms, 50 k-points): from 8 s (bands at 20 k-points) to 11 s (bands at 56 k-points) on 4 vCPUs (Intel Xeon), summing to 27 s.", "r²SCAN+SOC single point with band energies (6 atoms, 50 k-points, with a search for the band edges over many further k-points): 29 s on 16 vCPUs (Intel Xeon).", "Together these used 11 vCPU-minutes."]}}